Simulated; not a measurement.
{"formula": "AgVO3·H2O", "space_group": "Pnma", "property": "point defect", "of": {"defect": "Gd on Ag's site"}, "method": {"name": "r²SCAN+rVV10 supercell at one k-point, searched from several starting structures in PBEsol, corrected for its size, and set against HSE06's band edges, with the 4f electrons of Gd held in the core, as many as Gd³⁺ has", "program": "VASP 6.6.1, with our DFT code for the band edges and the permittivity, and pydefect 0.10.1 for the correction", "known_error": "This sort of defect wasn't checked systematically, but donors' levels deeper than 0.1 eV were 0.4 eV from measured ones on average, and anion vacancies' 0.6 eV; any level at which the 4f shell of Gd gains or loses an electron is missing, and so is any charge that needs one; formation energies were 0.5 eV off for Schottky and Frenkel pairs, nearly all in halides, and a like calculation of neutral oxygen vacancies was 0.8 eV off."}, "notes": ["Charges from +2 to 0 were calculated, in a supercell of 128 atoms whose images lie 9.9 Å apart. There, at one mean-value k-point, away from Γ, VASP relaxed twelve defect structures with PBEsol, and then, with r²SCAN+rVV10, the best at each charge that the defect held. A relaxation stops, often at its first step in the second functional, once it is predicted to gain under 4 meV more in the first or 8 meV in the second, and that gain is counted. One that runs out of steps may have up to 50 meV left. The size correction (after Kumagai and Oba) uses a static permittivity taken as 6.3 to 14.6 by axis. In our DFT code's perturbation theory with r²SCAN a polar vibration is too near zero in frequency to fix the permittivity, and that vibration is taken as real and very soft.", "Only the nearest neighbours are listed, so longer bonds may be left out.", "The remaining notes are on the crystal's structure and ground state.", "r²SCAN+rVV10 puts Cu's and Ag's filled d levels too high, so such a compound's gap is typically 0.8 to 1.5 eV too narrow, and can close."], "caution": "Some of these results are doubtful; see the notes after them.", "values": {"stable_charges": null, "transition_levels": null}, "structure": {"cell": {"a": 6.565, "b": 3.69, "c": 15.382}, "sites": [["Ag", "4c", 0.0861, 0.25, 0.0941], ["V", "4c", 0.3804, 0.25, 0.9387], ["O", "4c", 0.0842, 0.25, 0.4685], ["O", "4c", 0.1243, 0.25, 0.9453], ["O", "4c", 0.1995, 0.25, 0.2282], ["O", "4c", 0.4513, 0.25, 0.8372], ["H", "8d", 0.1427, 0.0449, 0.2608]], "relaxed_in": "r²SCAN+rVV10", "starting_structure": "a measured one from the Crystallography Open Database"}, "ground_state": {"method": "r²SCAN+rVV10", "program": "our DFT code", "energy_above_hull_meV_per_atom": 57, "magnetic_order": "none"}, "notes_on_the_results": {"notes": ["The band edges are HSE06's, by our DFT code, 3.3 eV apart. Aligned by the mean electrostatic potential, HSE06's valence-band top lies 0.73 eV below r²SCAN+rVV10's, and its conduction-band bottom 0.57 eV above r²SCAN+rVV10's, whose gap is 2.04 eV with the supercell's settings. Unless it is said below, a deep level stays put while those edges move, so its depth changes by that edge's shift.", "The defect's levels aren't settled, since at a charge of +2 the whole cell rearranged. Started from the same rearrangement, the perfect supercell gains nothing that matters in PBEsol, so the rearrangement is the defect's own, and reaches too far for this cell.", "The study goes on without counting those runs of the defect, so none of the numbers below is settled. As the Fermi level rises through the gap, the defect's charge goes from +2 to +1, then 0. (+2/+1) lies 1.87 eV above the valence-band top and 1.47 eV below the conduction-band bottom. (+1/0) lies 2.94 eV above the valence-band top and 0.39 eV below the conduction-band bottom. But one of the defect's orbitals is on the border between those that move with their band edge and those that don't, which leaves its donor level and its acceptor level unsettled.", "At a charge of +2, it has 5 O at 2.16 to 2.55 Å, where Ag had 4 O at 2.19 to 2.38 Å, and lies 1.0 Å off the site, and 2 H atoms have moved 1.4 Å towards the defect's site. At a charge of +1, with one unpaired electron and 82% of the atoms' spin on one V, it has 5 O at 2.17 to 2.55 Å, where Ag had 4 O at 2.19 to 2.38 Å, and lies 0.9 Å off the site, and 2 H atoms have moved 1.5 Å towards the defect's site. At a charge of 0, it has 6 O at 2.20 to 2.69 Å, where Ag had 4 O at 2.19 to 2.38 Å, and lies 0.8 Å off the site.", "Formation energy, not settled: 1.81 eV with the Fermi level in mid-gap (−1.53 eV at the valence-band top and 3.28 eV at the conduction-band bottom), under the conditions of growth that favour the defect most, with chemical potentials, counted from the elements at 0 K, of −9.18 eV for Gd and 0.00 eV for Ag, in equilibrium with elemental Ag, solid AgVO₃ from the Materials Project, solid Ag₂V₄O₁₁ from the Materials Project and solid GdVO₄ from the Materials Project. Where the energy is below zero, the defect would form until it had moved the Fermi level. These energies put the crystal 57 meV per atom above its competing phases of other formulas, so it is taken as level with them, which narrows the chemical potentials' range or fixes them.", "At a charge of +1 the defect can capture a hole from the valence-band top, which frees 1.87 eV. Its luminescence isn't settled, since its levels aren't, so these numbers are only for information. The atoms then move, by 4.2 amu^½ Å in mass-weighted distance, and give 0.80 eV to phonons, so the emission peaks at 1.07 eV. Of that relaxation, 0.22 eV is the correction for the cell's size, mostly for the ions' polarisation beyond it. The motion and its forces are only those within the cell. By the forces that set off that motion, the phonons' mean energy is 93 meV, and so the Huang–Rhys factor is 8.6. That makes the band 0.64 eV wide at half its height in the cold, and 0.66 eV at 300 K. The two states' parabolas cross 0.36 eV up, which is the classical barrier to capture without light. Any error in HSE06's gap passes into these energies.", "At a charge of +2 at least one starting structure didn't settle, or rearranged the whole cell, and is left out. The 4f electrons of Gd are held in the core, so any band edge, level or trapping that they would bring is left out. No run was made at a negative charge, since the search stops where PBEsol shows no level of the defect's own for more electrons, so such a state isn't ruled out.", "These further numbers aren't settled. Another state at a charge of +2 isn't counted, since the whole cell rearranged. If it is counted, then by r²SCAN+rVV10's own states, at +2, +1 and 0, (+2/+1) lies 0.81 eV below the conduction-band bottom. The formation energy in mid-gap is then 1.15 eV, under the conditions of growth that favour the defect most.", "The remaining notes are on the crystal's structure and ground state.", "The crystal's relaxation moved far from the starting structure.", "Its volume ends 9% smaller and its cell's a ends 8% shorter than in the measured structure from which it began. The calculation leaves out thermal and zero-point expansion."]}, "run_times": {"this_property": ["Our DFT code, r²SCAN single point (32 atoms, 24 k-points): 12 s on 4 vCPUs (AMD EPYC).", "Our DFT code, r²SCAN single point (32 atoms, 108 k-points): 17 s on 16 vCPUs (AMD EPYC).", "Our DFT code, r²SCAN single point with band energies, 3 runs (32 atoms, 24 k-points): from 10 s (bands at 25 k-points) to 14 s (bands at 36 k-points) on 16 vCPUs (AMD EPYC), summing to 38 s.", "Our DFT code, HSE06 single point with band energies (32 atoms, 24 k-points, bands at 3 k-points): 2.7 min on 16 vCPUs (AMD EPYC).", "Our DFT code, r²SCAN single point with band energies (32 atoms, 64 k-points, bands at 4 k-points): 9 s on 16 vCPUs (AMD EPYC).", "Our DFT code, r²SCAN DFPT Γ-point phonons, permittivity and Born charges with their ground state (32 atoms, 40 k-points, further k-points of its own for the field's response): 76 s on 16 vCPUs (AMD EPYC).", "pydefect, finite-size charge corrections, 14 runs: 2 to 4 s each on 4 vCPUs (AMD EPYC), summing to 39 s.", "Its runs, timed or not, include those on the perfect crystal, and any on an element, but not those behind its hull of competing phases."]}}